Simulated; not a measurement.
{"formula": "InAlP2", "space_group": "I-42d", "property": "point defect", "of": {"defect": "Si on Al's site"}, "method": {"name": "r²SCAN supercell at one k-point, searched from several starting structures in PBEsol, corrected for its size, and set against HSE06's band edges", "program": "VASP 6.6.1, with our DFT code for the band edges and the permittivity, and pydefect 0.10.1 for the correction", "known_error": "Twenty donors' levels were 0.15 eV from measured ones on average, but the seven deeper than 0.1 eV were 0.4 off and the worst 1.4; formation energies were 0.5 eV off for Schottky and Frenkel pairs, nearly all in halides, and a like calculation of neutral oxygen vacancies was 0.8 eV off."}, "notes": ["Charges from +1 to −1 were calculated, in a supercell of 48 atoms whose images lie 10.6 Å apart. There, at one mean-value k-point, away from Γ, VASP relaxed eight defect structures with PBEsol, and then, with r²SCAN, the best at each charge that the defect held. A relaxation stops, often at its first step in the second functional, once it is predicted to gain under 4 meV more in the first or 8 meV in the second, and that gain is counted. One that runs out of steps may have up to 50 meV left. The size correction (after Kumagai and Oba) uses a static permittivity of 10.9 to 11.1 by axis.", "Only the nearest neighbours are listed, so longer bonds may be left out.", "The remaining notes are on the crystal's structure and ground state.", "The gap in r²SCAN is typically 20 to 30% too narrow, by our tests."], "caution": "Some of these results are doubtful; see the notes after them.", "values": {"host_band_gap_eV": 2.36, "stable_charges": [1, 0], "further_charges_may_be_stable": true, "transition_levels": [{"charges": "+1/0", "above_valence_band_eV": null, "below_conduction_band_eV": null}], "formation_energy_with_fermi_level_at_valence_band_top_eV": {"+1": -1.11, "0": null, "-1": 3.83}, "formation_energy_with_fermi_level_in_mid_gap_eV": 0.06, "growth_for_these_energies": {"favours_the_defect": "most", "chemical_potentials_from_elements_at_0_K_eV": {"Si": 0.0, "Al": -1.13}, "in_equilibrium_with": ["solid InP from the Materials Project", "solid SiP from the Materials Project"]}}, "structure": {"cell": {"a": 5.691, "c": 11.327}, "sites": [["In", "4a", 0, 0, 0], ["Al", "4b", 0, 0, 0.5], ["P", "8d", 0.2773, 0.25, 0.125]], "relaxed_in": "r²SCAN", "starting_structure": "a calculated one from the Alexandria database"}, "ground_state": {"method": "r²SCAN", "program": "our DFT code", "energy_above_hull_meV_per_atom": 0, "magnetic_order": "none"}, "notes_on_the_results": {"notes": ["Aligned by the mean electrostatic potential, HSE06's valence-band top lies 0.28 eV below r²SCAN's, and its conduction-band bottom 0.07 eV above r²SCAN's, whose gap is 2.00 eV with the supercell's settings. Unless it is said below, a deep level stays put while those edges move, so its depth changes by that edge's shift.", "The level (+1/0) isn't settled: at a charge of 0, the search for a trapped electron found only one that has at most a quarter of its orbital on any one atom, and whose depth this method can't give. It isn't known whether the defect can turn negative.", "At a charge of +1, it has 4 P at 2.29 Å, where Al had 4 P at 2.37 Å.", "At a charge of −1 it or the atoms near it can rearrange, but the best such structure that was found misses being stable by 0.27 eV where it comes nearest: it has 3 P at 2.29 to 2.31 Å, where Al had 4 P at 2.37 Å (of which 1 P is now 3.51 Å away), and lies 1.3 Å off the site.", "These further numbers aren't settled. By r²SCAN's own states, at +1, 0 and −1, (+1/0) lies 0.05 eV inside the conduction band. A carrier in a wide orbital is counted from its band edge there, and moves with it from r²SCAN to HSE06. The energy of an electron in a wide orbital depends on the cell. At its one k-point, the perfect crystal's lowest empty level lies 0.40 eV above the conduction-band bottom. At a charge of 0 the search for a trapped electron found one that is bound by 0.14 eV, but only 20% of it lies on its leading atom. The distortion that traps the electron costs 0.19 eV, so that its light would peak at 2.02 eV.", "These numbers aren't settled, and are only for information. With the Fermi level at the valence-band top, the formation energy came out at 1.20 eV or less at a charge of 0. A bound isn't a run's energy, but that of the next charge with a weakly bound carrier added.", "With the Fermi level less than 1.11 eV above the valence-band top its energy is below zero, so it would form until it had pushed the Fermi level back."]}, "run_times": {"this_property": ["Our DFT code, r²SCAN single point (8 atoms, 75 k-points): 5 s on 4 vCPUs (AMD EPYC).", "Our DFT code, HSE06 single point with band energies (8 atoms, 75 k-points, bands at 3 k-points): 38 s on 16 vCPUs (AMD EPYC).", "Our DFT code, r²SCAN single point with band energies (8 atoms, 5×5×5 k-mesh, bands at 4 k-points): 6 s on 4 vCPUs (AMD EPYC).", "Our DFT code, r²SCAN DFPT Γ-point phonons, permittivity and Born charges with their ground state (8 atoms, 75 k-points, 7×7×7 k-mesh for the density and further k-points of its own for the field's response): 26 s on 16 vCPUs (AMD EPYC).", "pydefect, finite-size charge corrections, 14 runs: 2 to 3 s each on 4 vCPUs (AMD EPYC), summing to 31 s.", "Its runs, timed or not, include those on the perfect crystal, and any on an element, but not those behind its hull of competing phases."]}}